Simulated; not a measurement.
{"title": "BH₃(g) + H* → BH₂* + H₂(g), at a surface Si atom on H-covered Si(111)", "sort": "exchange with a surface group", "process": "epitaxy on Si from the vapour, or its doping, pretreatment or contamination", "equation": "BH₃(g) + H* → BH₂* + H₂(g)", "surface": "H-covered Si(111): unreconstructed. Each dangling bond bears H. The site is a surface Si atom. In the equation, * marks a group on the surface.", "molecules": ["borane"], "series": [{"series": "exchange with a surface group, as the face changes (reaction: BH₃(g) + H* → BH₂* + H₂(g); crystal: Si; cover of the other sites: H)", "what_changes": "the face", "here": "(111), at a surface Si atom"}, {"series": "exchange with a surface group, as the reaction changes (crystal: Si; face: (111); cover of the other sites: H; at a surface Si atom)", "what_changes": "the reaction", "here": "BH₃(g) + H* → BH₂* + H₂(g)"}, {"series": "exchange with a surface group, as the crystal changes (reaction: BH₃(g) + H* → BH₂* + H₂(g); face: (111); cover of the other sites: H)", "what_changes": "the crystal", "here": "Si, at a surface Si atom"}], "method": {"slab": "The slab has 8 atomic layers, and was built at the bulk's r²SCAN+rVV10 lattice constants. Its lowest two layers are held, as is the underside's ending of H. The top's reconstruction and cover were chosen, and weren't tested against others. For this record DFT relaxed all but the 27 held atoms of the slab's 90 (Si₇₂H₁₈), in a periodic cell of 11.53 by 11.53 Å at 120° (1.15 nm²) that is 27.5 Å high.", "dft": "Plane-wave PAW DFT in our DFT code, with a cutoff of 510 eV (around which the plane waves fade out), a 2×2 mesh of k-points shifted from Γ by 0.5 and 0.5 of a step, Gaussian smearing of 0.02 eV and a dipole correction. Each gas is one molecule in a box, at the same cutoff. Structures were converged on r²SCAN+rVV10's own forces, to 0.03 eV/Å unless a doubt says otherwise, by our optimiser, in which a learned potential only chooses the next point. Each energy is then a single point with a search for lower electronic states, magnetic ones included. The values in HSE06-D3(BJ), rev-vdW-DF2, RPBE and ωB97M-V are such single points on r²SCAN+rVV10's structures, and not those methods' own minima or saddles. RPBE has no dispersion term, so can put a state that dispersion binds, as it does a large adsorbed molecule, far too high.", "search": "Paths were searched with the potential PET-MAD (PET-MAD-S 1.6, learned from r²SCAN without spin), with D3(BJ) added. From 1 choice of reacting atoms it relaxed 106 poses with the bonds half made, tried to climb from 12 of them to saddles, and drove the bonds from 26 other starts, and found 1 path. One of the lowest paths was then tried in DFT. A lower path, or another reaction altogether, may exist. Any barrier between the gas and the path's start wasn't searched for in DFT.", "clusters": "A value “on a cluster” is the slab's in ωB97M-V, plus the named method's less ωB97M-V's on H13BSi4, which is cut from each structure around the reacting atoms, with H on its 9 cut bonds. A gas is its own cluster. Those runs are our DFT code's, all-electron and scalar-relativistic, with the functionals in x2c-TZVPPall with added diffuse functions, and with no counterpoise correction. CCSD(T) is on restricted Hartree–Fock orbitals, with a frozen core and frozen natural orbitals, in x2c-TZVPPall, and MP2 adds the step to x2c-QZVPPall with diffuse functions, without extrapolating. Whatever the cluster leaves out, such as most of a molecule's binding by dispersion, stays the hybrid's.", "zero_point_terms": "They are harmonic, from the vibrations of 9 atoms at and around the reacting bonds, with all the others held. Each is for r²SCAN+rVV10's own states, and needn't suit a method whose value is between others."}, "known_errors": ["This sort of step hasn't been checked against measurements. Where 17 of our saddles' energies from the gas were set against experiments, mostly for small molecules on silicon and metals, r²SCAN+rVV10 was off by 0.38 eV on average (70% of their mean size), and too low in 16. On the same structures the error was 0.30 eV (55%) in rev-vdW-DF2, 0.28 eV (51%) in RPBE.", "In 94 random steps of this kind, a second search with two to four times the tries found a path more than 0.1 eV lower, or one with no barrier, in 6, where barriers averaged 1.0 eV. Six slower ones hadn't ended, and neither search can find a mechanism that wasn't among its routes.", "On our structures, mostly of non-metals, VASP's single points repeated 133 of r²SCAN+rVV10's barriers to 0.008 eV on average (1% of their mean size), and 159 reaction energies to 0.012 eV (1%). A finer k-mesh moved such values by under 0.01 eV on average (under 1%), and by 0.17 eV at most.", "Energies are electronic ones, extrapolated to no smearing, with no zero-point, thermal or entropy terms and no spin–orbit coupling. They hold for this slab and coverage, and the slab's size wasn't varied for this case."], "doubts": ["Some of these results are doubtful; see the notes after them."], "reacting_bonds": {"site_and_mechanism": "the two bonds swap partners", "bonds_to_form": ["B91–Si5", "H92–H89"], "bonds_to_break": ["B91–H92", "Si5–H89"]}, "outcome": "No saddle was found. The atoms were dragged into the product's bonding, and fell out of it when they were let go. So as far as it was followed, the step needs only the rise to the products apart. The rest of the way to the gas wasn't calculated.", "values": [{"quantity": "rise with no saddle", "definition": "The energy of the products apart less that of the adsorbed complex. r²SCAN+rVV10 found no saddle on the way. The other methods didn't test for one.", "eV": {"r²SCAN+rVV10": 0.83, "CCSD(T) on a cluster": 0.67, "HSE06-D3(BJ)": 0.9, "rev-vdW-DF2": 0.74, "RPBE": 0.59, "ωB97M-V": 0.78}, "agreement": "The slab's 4 methods with dispersion span 0.16 eV, or 19% of r²SCAN+rVV10's value.", "zero_point_term_to_add_eV": {"r²SCAN+rVV10": -0.22}}, {"quantity": "adsorption energy", "definition": "The energy of the adsorbed complex less that of the reactants apart. It's negative where the gas binds. In that state Si5–B91 formed already, though none of the step's bonds has parted. Only places near the reacting sites were searched.", "eV": {"r²SCAN+rVV10": -0.83, "CCSD(T) on a cluster": -0.56, "HSE06-D3(BJ)": -0.88, "rev-vdW-DF2": -0.79, "RPBE": -0.43, "ωB97M-V": -0.65}, "agreement": "The slab's 4 methods with dispersion agree on the sign, and span 0.23 eV, or 28% of r²SCAN+rVV10's value. RPBE, without dispersion, has the same sign as r²SCAN+rVV10.", "zero_point_term_to_add_eV": {"r²SCAN+rVV10": 0.12}}, {"quantity": "reaction energy", "definition": "The energy of the products apart less that of the reactants apart. It's negative where the step releases energy. The surface after was relaxed from this path's end, and may not be in its lowest form.", "eV": {"r²SCAN+rVV10": 0.01, "CCSD(T) on a cluster": 0.1, "HSE06-D3(BJ)": 0.01, "rev-vdW-DF2": -0.04, "RPBE": 0.15, "ωB97M-V": 0.13}, "agreement": "The slab's 4 methods with dispersion disagree on the sign, and span 0.17 eV.", "zero_point_term_to_add_eV": {"r²SCAN+rVV10": -0.1}}], "states": {"about": "All of these are r²SCAN+rVV10's, unless a key names another method. An atom's number is its place in the cell, and a bonded neighbour is any atom within about 1.3 times the sum of the covalent radii, which at a saddle can be a mere contact. Energies count from the surface before the step, with any arriving gas far away. Stiff vibrations are the harmonic ones above 1300 cm⁻¹, of the atoms around the reacting bonds alone. Bader's charges are left out where their basins were doubtful, and on a slab with covalent bonds between like atoms, where their signs can mislead. Löwdin's are on another scale, and are too positive by the electrons that their orbitals miss, as their mean shows. A slab's gap and edges are those of the whole thin slab at its k-points, surface states and underside included, so they aren't the material's own. Those points omit Γ, so they can overstate even the slab's gap, and serve only to compare states. Where a molecule has no bound empty level, its LUMO is a state of its box. The dipole is the whole cell's, and is positive where its positive end is on top.", "in_order": [{"state": "the surface before the step", "is": "a minimum", "lengths_Å": {"Si5–H89": 1.5}, "stiff_vibrations_per_cm": [2144], "bonded_neighbours_Å": {"Si5": "H89 1.50, Si14 2.35, Si18 2.35, Si17 2.35", "H89": "Si5 1.50"}, "loewdin_charges_e": {"Si5": 0.15, "H89": -0.05, "mean of all atoms": 0.04}, "gap_eV": {"r²SCAN+rVV10": 1.26, "HSE06-D3(BJ)": 1.67}, "band_edges_from_the_vacuum_eV": {"r²SCAN+rVV10": {"highest_filled": -4.99, "lowest_empty": -3.74}, "HSE06-D3(BJ)": {"highest_filled": -5.22, "lowest_empty": -3.54}}, "dipole_e_Å": 0.0}, {"state": "the arriving gas", "is": "a molecule of BH₃", "lengths_Å": {"B91–H92": 1.19}, "stiff_vibrations_per_cm": [2560, 2691, 2692], "bonded_neighbours_Å": {"B91": "H93 1.19, H94 1.19, H92 1.19", "H92": "B91 1.19"}, "loewdin_charges_e": {"B91": 0.02, "H92": 0.06, "mean of all atoms": 0.05}, "homo_lumo_gap_eV": {"r²SCAN+rVV10": 6.27, "HSE06-D3(BJ)": 7.17}}, {"state": "the adsorbed complex", "is": "a minimum off the path, the lowest that was found with the gas whole, which may lie at another site", "energy_eV": -0.83, "lengths_Å": {"B91–H92": 1.2, "B91–H89": 1.3, "B91–Si5": 2.22}, "stiff_vibrations_per_cm": [1504, 1983, 2445, 2529, 2607], "bonded_neighbours_Å": {"Si5": "H89 1.65, B91 2.22, Si18 2.34, Si17 2.35, Si14 2.37", "H89": "B91 1.30, Si5 1.65", "B91": "H93 1.20, H92 1.20, H94 1.22, H89 1.30, Si5 2.22", "H92": "B91 1.20"}, "loewdin_charges_e": {"Si5": 0.39, "H89": 0.12, "B91": -0.52, "H92": 0.1, "mean of all atoms": 0.04}, "gap_eV": {"r²SCAN+rVV10": 1.26, "HSE06-D3(BJ)": 1.68}, "dipole_e_Å": -0.2, "other_bonds_since_the_reactants": "H89–B91 formed"}, {"state": "the path's start", "is": "a minimum", "energy_eV": -0.58, "lengths_Å": {"B91–Si5": 2.05, "H92–H89": 0.93, "B91–H92": 1.31, "Si5–H89": 2.22}, "other_bonds_since_the_reactants": "H89–B91 formed"}, {"state": "the path's end", "is": "no minimum, but the point to which the atoms were dragged", "energy_eV": 0.0, "lengths_Å": {"B91–Si5": 1.97, "H92–H89": 0.74, "B91–H92": 3.75, "Si5–H89": 4.73}}, {"state": "the surface after the step", "is": "a minimum", "lengths_Å": {"B91–Si5": 1.98}, "stiff_vibrations_per_cm": [2566, 2655], "bonded_neighbours_Å": {"Si5": "B91 1.98, Si14 2.34, Si18 2.34, Si17 2.38", "B91": "H94 1.19, H93 1.19, Si5 1.98"}, "loewdin_charges_e": {"Si5": 0.16, "B91": -0.17, "mean of all atoms": 0.04}, "gap_eV": {"r²SCAN+rVV10": 1.24, "HSE06-D3(BJ)": 1.66}, "band_edges_from_the_vacuum_eV": {"r²SCAN+rVV10": {"highest_filled": -5.02, "lowest_empty": -3.78}, "HSE06-D3(BJ)": {"highest_filled": -5.24, "lowest_empty": -3.58}}, "dipole_e_Å": -0.02}, {"state": "the leaving gas", "is": "a molecule of H₂", "lengths_Å": {"H92–H89": 0.74}, "stiff_vibrations_per_cm": [4429], "bonded_neighbours_Å": {"H89": "H92 0.74", "H92": "H89 0.74"}, "loewdin_charges_e": {"H89": 0.04, "H92": 0.04, "mean of all atoms": 0.04}, "homo_lumo_gap_eV": {"r²SCAN+rVV10": 10.91, "HSE06-D3(BJ)": 11.48}}]}, "structures": {"about": "Positions in Å of the reacting groups and the atoms that hold them, with the vacuum along +z. The slab is periodic in its plane, so two bonded atoms may be printed a cell apart. The minima and saddles are r²SCAN+rVV10's.", "the path's start": "Si5 1.93 5.55 17.70; Si14 1.92 3.34 16.89; Si17 0.01 6.66 16.91; Si18 3.83 6.66 16.90; H89 2.87 4.99 19.63; B91 1.76 5.63 19.75; H92 2.67 5.11 20.53; H93 1.89 6.77 20.09; H94 0.84 4.95 20.09", "the surface after the step": "Si5 1.95 5.53 17.70; Si14 1.91 3.33 16.90; Si17 0.01 6.65 16.91; Si18 3.84 6.67 16.90; B91 1.49 5.78 19.60; H93 1.79 6.78 20.17; H94 0.79 4.99 20.16"}, "notes_on_the_results": {"doubts": ["The path's start is a minimum at -0.58 eV in r²SCAN+rVV10, in which Si5–H89 parted already. No saddle was located for that, and the path covers only the way on from there."]}, "run_times": ["relaxations with the learned potential PET-MAD and D3(BJ) (90 atoms): 19 s on 8 vCPUs (AMD EPYC).", "search for the step's paths with the learned potential PET-MAD and D3(BJ) (94 atoms): 4,193 s on 16 vCPUs (AMD EPYC).", "r²SCAN+rVV10 relaxation in our DFT code, with the learned potential PET-MAD choosing the steps, 3 runs (90 to 94 atoms): 29 to 67 s each on 16 vCPUs (AMD EPYC, Intel Xeon).", "r²SCAN+rVV10 single point in our DFT code, with a search for lower electronic states, 5 runs (90 to 94 atoms): 64 to 95 s each on 16 vCPUs (AMD EPYC).", "r²SCAN+rVV10 relaxation of a molecule in our DFT code, with the learned potential PET-MAD choosing the steps, 2 runs (2 to 4 atoms): 18 to 29 s each on 8 vCPUs (AMD EPYC).", "r²SCAN+rVV10 single point of a molecule in our DFT code, with a search for lower electronic states, 2 runs (2 to 4 atoms): 20 to 41 s each on 8 vCPUs (AMD EPYC).", "r²SCAN+rVV10 search for saddles and their ends in our DFT code, with the learned potential PET-MAD choosing the steps (94 atoms): 779 s on 16 vCPUs (AMD EPYC).", "rev-vdW-DF2 single point of a molecule in our DFT code, with a search for lower electronic states, 2 runs (2 to 4 atoms): 9 to 18 s each on 8 vCPUs (AMD EPYC).", "RPBE single point of a molecule in our DFT code, with a search for lower electronic states, 2 runs (2 to 4 atoms): 6 to 11 s each on 8 vCPUs (AMD EPYC).", "HSE06-D3(BJ) single point of a molecule in our DFT code, with a search for lower electronic states, 2 runs (2 to 4 atoms): 12 to 17 s each on 8 vCPUs (AMD EPYC).", "ωB97M-V single point of a molecule in our DFT code, with a search for lower electronic states, 2 runs (2 to 4 atoms): 25 to 47 s each on 8 vCPUs (AMD EPYC).", "rev-vdW-DF2 single point in our DFT code, with a search for lower electronic states (90 atoms): 35 s on 16 vCPUs (AMD EPYC).", "RPBE single point in our DFT code, with a search for lower electronic states (90 atoms): 25 s on 16 vCPUs (AMD EPYC).", "HSE06-D3(BJ) single point in our DFT code, with a search for lower electronic states (90 atoms): 243 s on 16 vCPUs (AMD EPYC).", "ωB97M-V single point in our DFT code, with a search for lower electronic states (90 atoms): 51 s on one H200.", "rev-vdW-DF2 single points on 2 structures in our DFT code, with a search for lower electronic states (94 atoms): 121 s on 16 vCPUs (Intel Xeon).", "RPBE single points on 2 structures in our DFT code, with a search for lower electronic states (94 atoms): 119 s on 16 vCPUs (AMD EPYC).", "HSE06-D3(BJ) single points on 2 structures in our DFT code, with a search for lower electronic states (94 atoms): 34 s on one H200.", "ωB97M-V single points on 2 structures in our DFT code, with a search for lower electronic states (94 atoms): 69 s on one H200.", "r²SCAN+rVV10 force constants by finite differences in our DFT code, 3 runs (90 to 94 atoms): 310 to 546 s each on 16 vCPUs (AMD EPYC, Intel Xeon).", "r²SCAN+rVV10 force constants by finite differences in our DFT code, 2 runs (2 to 4 atoms): 39 to 40 s each on 8 vCPUs (AMD EPYC).", "single points of a molecule or a capped cluster in HSE06-D3(BJ), ωB97M-V, r²SCAN+rVV10, in a triple-zeta basis, in our DFT code, 5 runs (2 to 18 atoms): 3 to 18 s each on 8 vCPUs (AMD EPYC, Intel Xeon).", "CCSD(T) of a molecule or a capped cluster in a triple-zeta basis, with MP2 in a quadruple-zeta one, in our DFT code, 5 runs (2 to 18 atoms): 3 to 97 s each on 8 vCPUs (AMD EPYC, Intel Xeon)."]}